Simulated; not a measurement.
{"formula": "Ca2(CO3)F2", "space_group": "Pbcn", "property": "dielectric response", "method": {"name": "r²SCAN perturbation theory, at 0 K", "program": "dft", "known_error": "In our tests against measurements, in r²SCAN, electronic permittivities of main-group and closed-shell compounds were typically 4% too high (65 crystals), and static ones under 20 were 4% off (85, mostly measured at room temperature)."}, "notes": ["The indices and the reflectance, at normal incidence, hold well below the gap and above the vibrations, and the polarisability is by Clausius and Mossotti's relation. A single permittivity is a mean over directions, and the single index and the reflectance follow from the mean electronic permittivity. The principal indices are listed lowest first, and the birefringence is their spread.", "Tensors have x along a and y in the plane of a and b, and a Born tensor is that of the atom at its site's listed position, with a row for each direction of the field. An element's sites are numbered in the structure's order.", "The listed frequencies are harmonic, at Γ and transverse, with each degenerate set given once. Stability away from Γ wasn't calculated.", "The remaining notes are on the crystal's structure and ground state.", "The gap in r²SCAN is typically 20 to 30% too narrow, by our tests."], "structure": {"cell": {"a": 7.618, "b": 7.537, "c": 6.494}, "sites": [["Ca", "8d", 0.1759, 0.1613, 0.0344], ["C", "4c", 0, 0.5281, 0.25], ["O", "4c", 0, 0.6998, 0.25], ["O", "8d", 0.1329, 0.4446, 0.1785], ["F", "8d", 0.1199, 0.1211, 0.3979]], "relaxed_in": "r²SCAN", "starting_structure": "a measured one from the Crystallography Open Database"}, "values": {"static_permittivity": 14.0, "electronic_permittivity": 2.59, "ionic_permittivity": 11.4, "refractive_index": 1.61, "principal_refractive_indices": [1.556, 1.633, 1.642], "birefringence": 0.085, "reflectance_below_the_gap": 0.055, "electronic_polarisability_Å3_per_formula_unit": 7.72, "static_permittivity_tensor": [[24.6, 0, 0], [0, 7.36, 0], [0, 0, 10.0]], "electronic_permittivity_tensor": [[2.67, 0, 0], [0, 2.69, 0], [0, 0, 2.42]], "born_charges_e": [{"site": "Ca", "mean": 2.45, "tensor": [[2.49, -0.28, -0.04], [-0.22, 2.54, -0.05], [0.07, 0, 2.31]]}, {"site": "C", "mean": 2.12, "tensor": [[2.56, 0, -1.06], [0, 2.84, 0], [-0.96, 0, 0.96]]}, {"site": "O1", "mean": -1.52, "tensor": [[-1.23, 0, 0.05], [0, -2.26, 0], [-0.02, 0, -1.08]]}, {"site": "O2", "mean": -1.51, "tensor": [[-1.84, 0.5, 0.55], [0.47, -1.58, -0.22], [0.46, -0.23, -1.11]]}, {"site": "F", "mean": -1.23, "tensor": [[-1.32, 0.05, 0.05], [0.04, -1.25, 0.07], [-0.03, 0.07, -1.14]]}], "infrared_active_frequencies_cm-1": [45, 76, 132, 133, 142, 167, 170, 183, 202, 204, 215, 227, 233, 257, 266, 268, 276, 277, 292, 301, 318, 349, 349, 352, 369, 711, 714, 721, 847, 847, 1097, 1450, 1497, 1534], "permittivity_that_each_adds": [5.45, 0.02, 0.21, 0.09, 0.0, 1.92, 0.0, 0.63, 0.03, 0.08, 0.03, 0.21, 0.04, 0.32, 0.15, 0.13, 0.11, 0.02, 1.06, 0.56, 0.0, 0.07, 0.0, 0.04, 0.01, 0.0, 0.0, 0.01, 0.02, 0.0, 0.0, 0.1, 0.08, 0.02], "other_optical_frequencies_cm-1": [83, 85, 97, 121, 125, 137, 141, 141, 154, 161, 164, 168, 176, 178, 188, 196, 198, 202, 218, 219, 237, 238, 244, 244, 263, 266, 267, 280, 281, 287, 289, 293, 294, 295, 297, 305, 317, 321, 328, 333, 342, 347, 357, 359, 714, 718, 719, 723, 725, 867, 868, 1096, 1099, 1100, 1420, 1448, 1483, 1488, 1496], "highest_polar_longitudinal_frequency_cm-1": 1569}, "measured": ["Measured: refractive index 1.59 (brenkite, at 589 nm, middle principal value).", "Measured: refractive index 1.593 (brenkite, at 589 nm, greatest principal value).", "Measured: refractive index 1.525 (brenkite, at 589 nm, least principal value)."], "ground_state": {"method": "r²SCAN", "program": "dft", "energy_above_hull_meV_per_atom": 10, "magnetic_order": "none"}, "notes_on_the_results": {"notes": ["Of the 11.4 that the ions add to the mean permittivity, 5.45 comes from the vibration at 45 cm⁻¹ (kinetic energy 63% O and 22% F), 1.92 from that at 167 cm⁻¹ (40% Ca, 38% O and 15% F) and 1.06 from that at 292 cm⁻¹ (60% Ca, 21% O and 15% F). The polar vibrations' mean frequency, weighted by what each adds and taken over inverse squares, is 64 cm⁻¹.", "The lowest optical vibration's kinetic energy is 63% O and 22% F, and the highest one's 72% C and 28% O.", "The structure's symmetry forbids piezoelectricity."]}, "run_times": {"this_property": ["r²SCAN DFPT Γ-point phonons, permittivity and Born charges with their ground state (32 atoms, 36 k-points, further k-points of its own for the field's response): 73 s on 16 vCPUs (AMD EPYC)."]}}